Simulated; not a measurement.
{"series": "Exchange of hydroxide, oxide or water for C₅H₉NO₄, to give M(IV) with 1 × L-glutamate, at a net charge of 0", "what_changes": "the element M", "about": "These values are gathered from the members' own records, and the series may have further members that aren't given here. A pair of members is compared in the methods that have both. The methods disagree on it if two put it in opposite orders, each by more than any stated margin, and it's otherwise too close to tell if one is within that margin. Signs are counted likewise. A percentage is null where the mean size is within the margin. Agreement between methods doesn't show that they're right.", "quantities": [{"quantity": "log₁₀ K of exchange, with 12 outer waters", "methods_and_checks": ["Single points in def2-TZVPD and SMD water, with any CCSD(T) in a local approximation (DLPNO) and near its basis limit, on B3LYP-D4's structures and vibrations of the lowest forms that a learned potential proposed, at 25 °C. Any CCSD(T) has ωB97M-V's outer waters. All methods share their arrangements, which scatter by about 6 kJ/mol a solute, so small differences between members may be chance. We found too few measured constants of this sort to check it. As a rough guide, this is the check of our binding constants. Against 553 binding constants that were measured, or follow from measured constants, ωB97M-V's values with 12 outer waters were 2.5 powers of ten off on average (50% of their mean size), with a mean error of +1.8.", {"for": ["Ti"], "about": "The local approximation can err more for a metal's oxo ions than for other species. On seven such reactions it was within 0.04 eV of canonical CCSD(T) for four, and off by 1.0, 2.2 and 2.3 powers of ten for the rest, the last being for HMnO₄'s pKa with no outer waters, which it puts at −2.0 against the canonical −4.3 (about 50% off)."}], "members": [{"member": "Ti", "note": "[Ti(OH)₄(H₂O)₂] + C₅H₉NO₄ ⇌ [Ti(C₅H₇NO₄)(OH)₂(H₂O)] + 3 H₂O.", "ωB97M-V": 3.7, "PBE0-D3(BJ)": 5.7, "r²SCAN-D4": 2.7, "CCSD(T)": 5.6}, {"member": "Zr", "note": "[Zr(OH)₄(H₂O)₂] + C₅H₉NO₄ ⇌ [Zr(C₅H₈NO₄)(OH)₃(H₂O)] + 2 H₂O.", "ωB97M-V": 5.0, "PBE0-D3(BJ)": 6.0, "r²SCAN-D4": 4.5}, {"member": "Hf", "note": "[Hf(OH)₄(H₂O)₂] + C₅H₉NO₄ ⇌ [Hf(C₅H₇NO₄)(OH)₂(H₂O)₂] + 2 H₂O.", "ωB97M-V": 7.3, "PBE0-D3(BJ)": 7.1, "r²SCAN-D4": 5.2}], "agreement": {"margin": 0.5, "all methods": {"on_each_member's_sign": {"agree": 3, "disagree": 0}, "on_each_pair's_order": {"agree": 2, "disagree": 0, "too_close_to_tell": 1}}, "PBE0-D3(BJ) against ωB97M-V": {"on_each_member's_sign": {"agree": 3, "disagree": 0}, "on_each_pair's_order": {"agree": 2, "disagree": 0, "too_close_to_tell": 1}, "mean_difference": 0.933, "mean_absolute_difference_as_percent_of_the_mean_size": 20.0, "mean_absolute_difference_in_changes_between_members_as_percent_of_their_mean_size": 61.1}, "r²SCAN-D4 against ωB97M-V": {"on_each_member's_sign": {"agree": 3, "disagree": 0}, "on_each_pair's_order": {"agree": 3, "disagree": 0}, "mean_difference": -1.2, "mean_absolute_difference_as_percent_of_the_mean_size": 22.5, "mean_absolute_difference_in_changes_between_members_as_percent_of_their_mean_size": 44.4}}}, {"quantity": "log₁₀ K of exchange, with no outer waters", "methods_and_checks": ["Single points in def2-TZVPD and SMD water, with any CCSD(T) in a local approximation (DLPNO) and near its basis limit, on B3LYP-D4's structures and vibrations of the lowest forms that a learned potential proposed, at 25 °C. Each species' form was chosen by ωB97M-V, allowing for outer waters, and so needn't be its lowest without them, or in another method. We found too few measured constants of this sort to check it. As a rough guide, this is the check of our binding constants. Against 553 binding constants that were measured, or follow from measured constants, ωB97M-V's values with no outer waters were 9.3 powers of ten off on average (185% of their mean size), with a mean error of +9.3.", {"for": ["Ti"], "about": "The local approximation can err more for a metal's oxo ions than for other species. On seven such reactions it was within 0.04 eV of canonical CCSD(T) for four, and off by 1.0, 2.2 and 2.3 powers of ten for the rest, the last being for HMnO₄'s pKa with no outer waters, which it puts at −2.0 against the canonical −4.3 (about 50% off)."}], "members": [{"member": "Ti", "note": "[Ti(OH)₄(H₂O)₂] + C₅H₉NO₄ ⇌ [Ti(C₅H₇NO₄)(OH)₂(H₂O)] + 3 H₂O.", "ωB97M-V": 8.8, "PBE0-D3(BJ)": 9.0, "r²SCAN-D4": 7.7, "LC-ωPBE-D3(BJ)": 10.2, "CCSD(T)": 10.8}, {"member": "Zr", "note": "[Zr(OH)₄(H₂O)₂] + C₅H₉NO₄ ⇌ [Zr(C₅H₈NO₄)(OH)₃(H₂O)] + 2 H₂O.", "ωB97M-V": 9.0, "PBE0-D3(BJ)": 8.9, "r²SCAN-D4": 8.9, "LC-ωPBE-D3(BJ)": 9.7}, {"member": "Hf", "note": "[Hf(OH)₄(H₂O)₂] + C₅H₉NO₄ ⇌ [Hf(C₅H₇NO₄)(OH)₂(H₂O)₂] + 2 H₂O.", "ωB97M-V": 9.5, "PBE0-D3(BJ)": 8.1, "r²SCAN-D4": 7.7, "LC-ωPBE-D3(BJ)": 9.5}], "agreement": {"margin": 0.5, "all methods": {"on_each_member's_sign": {"agree": 3, "disagree": 0}, "on_each_pair's_order": {"agree": 0, "disagree": 1, "too_close_to_tell": 2}}, "PBE0-D3(BJ) against ωB97M-V": {"on_each_member's_sign": {"agree": 3, "disagree": 0}, "on_each_pair's_order": {"agree": 0, "disagree": 1, "too_close_to_tell": 2}, "mean_difference": -0.433, "mean_absolute_difference_as_percent_of_the_mean_size": 6.2, "mean_absolute_difference_in_changes_between_members_as_percent_of_their_mean_size": null}, "r²SCAN-D4 against ωB97M-V": {"on_each_member's_sign": {"agree": 3, "disagree": 0}, "on_each_pair's_order": {"agree": 0, "disagree": 0, "too_close_to_tell": 3}, "mean_difference": -1.0, "mean_absolute_difference_as_percent_of_the_mean_size": 11.0, "mean_absolute_difference_in_changes_between_members_as_percent_of_their_mean_size": null}, "LC-ωPBE-D3(BJ) against ωB97M-V": {"on_each_member's_sign": {"agree": 3, "disagree": 0}, "on_each_pair's_order": {"agree": 0, "disagree": 1, "too_close_to_tell": 2}, "mean_difference": 0.7, "mean_absolute_difference_as_percent_of_the_mean_size": 7.7, "mean_absolute_difference_in_changes_between_members_as_percent_of_their_mean_size": null}}}, {"quantity": "the product's shortest bond from the centre to that ligand, in Å", "methods_and_checks": ["B3LYP-D4 in C-PCM water, with no outer waters. Each species' form was chosen by ωB97M-V, allowing for outer waters, and so needn't be its lowest without them, or in another method."], "members": [{"member": "Ti", "note": "In [Ti(C₅H₇NO₄)(OH)₂(H₂O)].", "B3LYP-D4": 1.98}, {"member": "Zr", "note": "In [Zr(C₅H₈NO₄)(OH)₃(H₂O)].", "B3LYP-D4": 2.17}, {"member": "Hf", "note": "In [Hf(C₅H₇NO₄)(OH)₂(H₂O)₂].", "B3LYP-D4": 2.119}]}]}